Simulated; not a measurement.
{"formula": "Y5Rh2Cu", "space_group": "I4/mcm", "property": "orbital make-up of the electronic states", "method": {"name": "r²SCAN, with Löwdin's projections of the states", "program": "our DFT code", "known_error": "In our tests on 61 crystals, our DFT code and VASP agreed within 0.05 eV on a centre and 1 point on a share nine times in ten, but another choice of orbitals often changes a share by 10 to 60% of itself, and typically moves a centre by 0.1 eV, or by 0.3 for an early metal's d and 0.7 for a metal's p."}, "notes": ["Our DFT code projects the states on free atoms' orbitals, made orthogonal by Löwdin's method, and our own script averages over energy, so counts and shares are approximate.", "A shell's centre is the mean energy of the middle 80% of its filled states, over all its element's atoms, and its marks are the means around their 10% and 90% points. Its count includes its share of the bonds, so a formally empty shell has one too.", "Energies are from the Fermi level, and states are counted down to −12 eV, or −17 for Y 4d. A shell may have gaps between its marks, so its centre is a mean and needn't be a level. Weight in a distant band can pull a mark far out, and the centre too.", "Densities of states are of both spins, and are converged to about 5%, except beside narrow peaks and in dips. Those at the Fermi level are averaged over about 0.1 eV, so beside a steep edge they take in its tail.", "The rest of the states lies in shells that aren't named, such as most elements' outer s, or in no orbital, as between the atoms. Most metals' empty p shells aren't projected on, so their neighbours' counts and shares take in part of that weight.", "The d shell of Y is wide enough to take in part of the neighbours' states, so its weight in the filled states and at the Fermi level can be too high."], "values": {"filled_shells": {"Y 4d": {"electrons_per_atom": 2.0, "centre_eV": -1.86, "lower_mark_eV": -3.5, "upper_mark_eV": -0.2}, "Rh 4d": {"electrons_per_atom": 8.4, "centre_eV": -2.65, "lower_mark_eV": -3.4, "upper_mark_eV": -1.7}, "Cu 3d": {"electrons_per_atom": 9.7, "centre_eV": -2.86, "lower_mark_eV": -3.1, "upper_mark_eV": -2.5}}, "states_at_the_fermi_level_per_eV_per_atom": 0.64, "mean_states_per_eV_per_atom_in_ranges_from_the_fermi_level": {"−1.5 to 0 eV": 0.61, "−0.3 to 0 eV": 0.94, "0 to 0.3 eV": 0.69, "0 to 1.5 eV": 1.12}, "shares_at_the_fermi_level_percent": {"Y 4d": 71, "Rh 4d": 8, "Cu 3d": 1, "the rest": 20}, "states_at_the_fermi_level_per_eV_per_atom_of_its_element": {"Y 4d": 0.72, "Rh 4d": 0.2, "Cu 3d": 0.071}}, "structure": {"cell": {"a": 7.574, "c": 13.462}, "sites": [["Y", "4c", 0, 0, 0], ["Y", "16l", 0.1646, 0.6646, 0.14], ["Rh", "8h", 0.3639, 0.8639, 0], ["Cu", "4a", 0, 0, 0.25]], "relaxed_in": "r²SCAN", "starting_structure": "a calculated one from the Alexandria database"}, "ground_state": {"method": "r²SCAN", "program": "our DFT code", "energy_above_hull_meV_per_atom": 46, "magnetic_order": "none"}, "notes_on_the_results": {"notes": ["Within 1.5 eV of the Fermi level the density of states, per eV and atom and averaged over about 0.1 eV, is highest (1.34) at +1.20 eV. Within 1.5 eV of the Fermi level it is lowest (0.40) at −1.10 eV."]}, "run_times": {"this_property": ["Our DFT code, r²SCAN single point with density of states (16 atoms, 6×6×6 k-mesh, 10×10×10 k-mesh for the density of states): 33 s on 16 vCPUs (AMD EPYC)."]}}